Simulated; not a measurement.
{"material": "Ag(001) on Ti-ended Ti₂SC(0001) (211 MAX structure)", "family": "metal films on conducting carbides and nitrides", "design": {"metal": "Ag(001)", "substrate": "Ti2SC(0001):Ti"}, "interface": "Ag(001) on Ti-ended Ti₂SC(0001) (211 MAX structure)", "metal_structure": "fcc", "model": "A clean film on a clean face, at 0 K. It is strained to a common cell with at least six of its atoms to a layer, and never to a smaller one or a multiple of that, even where the two lattices match, so it usually meets the face at many different sites. The work of adhesion is the work to part them, or twice the metal's surface energy if that is less. The contact angle follows from it by the Young–Dupré equation.", "method": "r²SCAN+rVV10 with PAW at 450 eV, in the DFT code. The learned potential PET-MAD searched for the face's reconstruction and the film's placing, and DFT relaxed the lowest that it found, with the ceramic's lower half held and the film's outer layers rigid. There is no dipole correction. Each material's crystal and surface energy, and an insulator's band edges, were calculated once beforehand, and aren't among this design's timed runs.", "check_against_measurements": {"summary": "The work of adhesion was compared with published wetting, mostly read at second hand (Samsonov 1980, Xiao 1996, Nicholas 1998, Frage 2002, and others). Nearly all is of liquid drops, whose works were divided by 0.78, the median ratio of the liquids' measured tensions to the calculated surface energies. Only six pairs on these crystals were scored, too few for a verdict. Changes between Ag, Cu, Co and Ni on TiN were 0.89 J/m² off, against 1.68 for predicting none. The one change of substrate was 2.7 J/m² off, against a single doubtful angle for Co on ZrN, so the least change is supported only for a change of metal. On TiN and TiC, Ag, Cu, Co and Sn came out 0.5 to 1.2 J/m² too high. Pairs that reacted in the laboratory or were disputed were left out, though some are allowed here, such as Co on TiC. The angle was not scored, and the height is unchecked. Those six are all on the rock salt structure. Two that were found later, Cu on Mo₂C and Ag on Ti₂SnC, were missed by 0.1 and 0.2 J/m². The second was calculated to wet fully, so its value is just twice silver's surface energy. The other structures are unchecked, as are films of Sb, Bi and compounds.", "properties": {"work of adhesion": {"bar": "missed, with an error in a change of 1.30 J/m² where at most 0.45 was allowed, on 4 independent changes where 8 were needed", "least_change_taken_as_resolved": "1.5 J/m²"}}}, "warnings": ["This face's ending names its highest atoms, or an ionic crystal's highest cation, which needn't make up its whole outer plane."], "work_of_adhesion_J_per_m2": 2.59, "work_to_part_J_per_m2": 3.28, "work_to_part_before_sides_relax_J_per_m2": 3.32, "work_to_part_by_PET_MAD_J_per_m2": 3.03, "given_back_as_sides_relax_J_per_m2": {"film": 0.02, "ceramic": 0.02}, "contact_angle_degrees": 0, "metal_surface_energy_J_per_m2": 1.29, "ceramic_surface_energy_mean_of_both_faces_J_per_m2": 2.76, "first_layer_above_highest_ceramic_atom_angstrom": 2.31, "first_layer_to_nearest_ceramic_atom": {"Ag–S": {"least_angstrom": 6.37, "mean_angstrom": 6.4, "film_atoms": 10, "film_atoms_near_the_least": 10, "near_means_within_angstrom": 0.35}, "Ag–Ti": {"least_angstrom": 2.73, "mean_angstrom": 2.78, "film_atoms": 10, "film_atoms_near_the_least": 10, "near_means_within_angstrom": 0.35}, "Ag–C": {"least_angstrom": 3.44, "mean_angstrom": 3.57, "film_atoms": 10, "film_atoms_near_the_least": 10, "near_means_within_angstrom": 0.35}}, "in_the_top_angstrom_of_a_cell_of_the_bare_face": "1 Ti", "area_angstrom2": 79.6, "film_principal_strains": [-0.002, -0.0397], "angle_as_laid_between_film_shortest_in_plane_bond_and_face_shortest_repeat_degrees": 0.0, "k_mesh": [5, 2, 1], "crystals": ["Ti₂SC is indexed in P63/mmc, with a = 3.195 Å, c = 11.201 Å, as DFT relaxed it. It started from the Crystallography Open Database's entry 9008971, which PET-MAD relaxed first."], "structure_relaxed_by_PET_MAD": {"cell_angstrom": [[-4.793, 2.767, 0.0], [-4.793, -13.837, 0.0], [0.0, 0.0, 29.16]], "elements": ["S", "S", "S", "S", "S", "S", "S", "S", "S", "Ti", "Ti", "Ti", "Ti", "Ti", "Ti", "Ti", "Ti", "Ti", "C", "C", "C", "C", "C", "C", "C", "C", "C", "Ti", "Ti", "Ti", "Ti", "Ti", "Ti", "Ti", "Ti", "Ti", "S", "S", "S", "S", "S", "S", "S", "S", "S", "Ti", "Ti", "Ti", "Ti", "Ti", "Ti", "Ti", "Ti", "Ti", "C", "C", "C", "C", "C", "C", "C", "C", "C", "Ti", "Ti", "Ti", "Ti", "Ti", "Ti", "Ti", "Ti", "Ti", "Ag", "Ag", "Ag", "Ag", "Ag", "Ag", "Ag", "Ag", "Ag", "Ag", "Ag", "Ag", "Ag", "Ag", "Ag", "Ag", "Ag", "Ag", "Ag", "Ag", "Ag", "Ag", "Ag", "Ag", "Ag", "Ag", "Ag", "Ag", "Ag", "Ag", "Ag", "Ag", "Ag", "Ag", "Ag", "Ag", "Ag", "Ag", "Ag", "Ag"], "positions_angstrom": [[-7.989, -10.147, 5.5], [-6.391, -7.38, 5.5], [-4.794, -10.147, 5.5], [-4.794, -4.612, 5.5], [-3.196, -7.38, 5.5], [-3.196, -1.845, 5.5], [-1.598, -4.612, 5.5], [-1.598, 0.922, 5.5], [-4.794, 0.922, 5.5], [-4.794, -11.992, 7.004], [-3.196, -9.224, 7.004], [-6.392, -9.224, 7.004], [-6.392, -3.69, 7.004], [-4.794, -6.457, 7.004], [-4.794, -0.922, 7.004], [-3.196, -3.69, 7.004], [-3.196, 1.845, 7.004], [-1.599, -0.922, 7.004], [-6.391, -11.069, 8.258], [-4.794, -8.302, 8.258], [-7.989, -8.302, 8.258], [-3.196, -5.534, 8.258], [-6.391, -5.534, 8.258], [-1.598, -2.767, 8.258], [-4.794, -2.767, 8.258], [-0.0, 0.0, 8.258], [-3.196, 0.0, 8.258], [-7.989, -10.147, 9.351], [-6.391, -7.38, 9.351], [-4.793, -10.147, 9.351], [-4.793, -4.612, 9.351], [-3.195, -7.38, 9.351], [-3.195, -1.845, 9.351], [-1.598, -4.612, 9.351], [-1.598, 0.922, 9.351], [-4.793, 0.922, 9.351], [-4.795, -11.995, 11.057], [-3.197, -9.227, 11.053], [-6.394, -9.228, 11.055], [-6.392, -3.691, 11.052], [-4.794, -6.46, 11.052], [-4.794, -0.922, 11.057], [-3.196, -3.691, 11.054], [-3.198, 1.843, 11.059], [-1.598, -0.924, 11.058], [-7.988, -10.153, 12.762], [-6.392, -7.385, 12.75], [-4.799, -10.142, 12.752], [-4.799, -4.615, 12.747], [-3.196, -7.378, 12.747], [-3.205, -1.845, 12.754], [-6.388, -1.846, 12.753], [-1.608, 0.927, 12.76], [-4.79, 0.92, 12.764], [-6.397, -11.074, 13.897], [-4.802, -8.316, 13.885], [-7.982, -8.288, 13.892], [-3.206, -5.554, 13.883], [-6.382, -5.521, 13.882], [-1.609, -2.782, 13.897], [-4.79, -2.759, 13.888], [-4.797, 2.77, 13.906], [-3.199, 0.001, 13.898], [-4.769, -11.975, 14.947], [-3.166, -9.19, 14.953], [-6.404, -9.244, 14.995], [-6.371, -3.663, 14.974], [-4.81, -6.497, 14.967], [-4.789, -0.909, 15.002], [-3.211, -3.737, 14.95], [-3.201, 1.842, 15.016], [-1.597, -0.945, 14.946], [-5.052, 1.181, 17.32], [-6.518, -1.375, 17.312], [-7.97, -3.904, 17.311], [-9.425, -6.369, 17.328], [-10.848, -8.795, 17.361], [-7.452, 2.637, 17.367], [-8.832, 0.202, 17.333], [-5.438, -5.048, 17.313], [-6.894, -7.562, 17.309], [-8.365, -10.104, 17.317], [-3.134, 1.763, 19.512], [-4.576, -0.736, 19.503], [-6.008, -3.234, 19.485], [-7.441, -5.725, 19.474], [-8.877, -8.212, 19.474], [-5.518, 3.137, 19.478], [-6.956, 0.652, 19.475], [-8.39, -1.836, 19.473], [-9.83, -4.322, 19.481], [-11.275, -6.811, 19.498], [-5.037, 1.197, 21.622], [-6.475, -1.293, 21.622], [-7.913, -3.784, 21.622], [-9.35, -6.274, 21.622], [-10.788, -8.765, 21.622], [-7.433, 2.581, 21.622], [-8.871, 0.09, 21.622], [-5.516, -5.168, 21.622], [-6.954, -7.658, 21.622], [-8.392, -10.149, 21.622], [-3.119, 1.751, 23.66], [-4.557, -0.74, 23.66], [-5.995, -3.23, 23.66], [-7.433, -5.721, 23.66], [-8.871, -8.212, 23.66], [-5.516, 3.134, 23.66], [-6.954, 0.644, 23.66], [-8.392, -1.847, 23.66], [-9.83, -4.337, 23.66], [-11.268, -6.828, 23.66]]}, "structure_relaxed_by_DFT": {"cell_angstrom": [[-4.793, 2.767, 0.0], [-4.793, -13.837, 0.0], [0.0, 0.0, 29.16]], "elements": ["S", "S", "S", "S", "S", "S", "S", "S", "S", "Ti", "Ti", "Ti", "Ti", "Ti", "Ti", "Ti", "Ti", "Ti", "C", "C", "C", "C", "C", "C", "C", "C", "C", "Ti", "Ti", "Ti", "Ti", "Ti", "Ti", "Ti", "Ti", "Ti", "S", "S", "S", "S", "S", "S", "S", "S", "S", "Ti", "Ti", "Ti", "Ti", "Ti", "Ti", "Ti", "Ti", "Ti", "C", "C", "C", "C", "C", "C", "C", "C", "C", "Ti", "Ti", "Ti", "Ti", "Ti", "Ti", "Ti", "Ti", "Ti", "Ag", "Ag", "Ag", "Ag", "Ag", "Ag", "Ag", "Ag", "Ag", "Ag", "Ag", "Ag", "Ag", "Ag", "Ag", "Ag", "Ag", "Ag", "Ag", "Ag", "Ag", "Ag", "Ag", "Ag", "Ag", "Ag", "Ag", "Ag", "Ag", "Ag", "Ag", "Ag", "Ag", "Ag", "Ag", "Ag", "Ag", "Ag", "Ag", "Ag"], "positions_angstrom": [[-7.989, -10.147, 5.5], [-6.391, -7.38, 5.5], [-4.794, -10.147, 5.5], [-4.794, -4.612, 5.5], [-3.196, -7.38, 5.5], [-3.196, -1.845, 5.5], [-1.598, -4.612, 5.5], [-1.598, 0.922, 5.5], [-4.794, 0.922, 5.5], [-4.794, -11.992, 7.004], [-3.196, -9.224, 7.004], [-6.392, -9.224, 7.004], [-6.392, -3.69, 7.004], [-4.794, -6.457, 7.004], [-4.794, -0.922, 7.004], [-3.196, -3.69, 7.004], [-3.196, 1.845, 7.004], [-1.599, -0.922, 7.004], [-6.391, -11.069, 8.258], [-4.794, -8.302, 8.258], [-7.989, -8.302, 8.258], [-3.196, -5.534, 8.258], [-6.391, -5.534, 8.258], [-1.598, -2.767, 8.258], [-4.794, -2.767, 8.258], [-0.0, 0.0, 8.258], [-3.196, 0.0, 8.258], [-7.989, -10.147, 9.351], [-6.391, -7.38, 9.351], [-4.793, -10.147, 9.351], [-4.793, -4.612, 9.351], [-3.195, -7.38, 9.351], [-3.195, -1.845, 9.351], [-1.598, -4.612, 9.351], [-1.598, 0.922, 9.351], [-4.793, 0.922, 9.351], [-4.79, -11.994, 11.048], [-3.193, -9.227, 11.051], [-6.389, -9.226, 11.052], [-6.389, -3.693, 11.052], [-4.791, -6.459, 11.052], [-4.792, -0.925, 11.052], [-3.193, -3.693, 11.05], [-3.195, 1.843, 11.051], [-1.595, -0.926, 11.047], [-7.981, -10.154, 12.736], [-6.386, -7.388, 12.74], [-4.791, -10.147, 12.738], [-4.791, -4.619, 12.74], [-3.189, -7.381, 12.74], [-3.196, -1.849, 12.737], [-6.383, -1.849, 12.739], [-1.598, 0.921, 12.735], [-4.785, 0.916, 12.735], [-6.388, -11.081, 13.875], [-4.793, -8.32, 13.881], [-7.979, -8.3, 13.88], [-3.196, -5.552, 13.881], [-6.378, -5.528, 13.881], [-1.596, -2.779, 13.879], [-4.781, -2.763, 13.879], [-4.788, 2.762, 13.874], [-3.187, -0.003, 13.874], [-4.768, -11.997, 14.91], [-3.164, -9.21, 14.929], [-6.401, -9.257, 14.96], [-6.363, -3.666, 14.948], [-4.802, -6.499, 14.944], [-4.776, -0.907, 14.961], [-3.194, -3.727, 14.923], [-3.196, 1.837, 14.961], [-1.582, -0.945, 14.907], [-5.062, 1.196, 17.257], [-6.513, -1.334, 17.266], [-7.962, -3.838, 17.28], [-9.409, -6.308, 17.288], [-10.852, -8.757, 17.278], [-7.478, 2.626, 17.274], [-8.877, 0.159, 17.288], [-5.495, -5.092, 17.282], [-6.929, -7.593, 17.269], [-8.394, -10.11, 17.258], [-3.146, 1.766, 19.424], [-4.57, -0.718, 19.426], [-5.995, -3.208, 19.421], [-7.428, -5.701, 19.408], [-8.876, -8.194, 19.392], [-5.534, 3.15, 19.382], [-6.97, 0.648, 19.39], [-8.405, -1.854, 19.405], [-9.846, -4.346, 19.42], [-11.292, -6.827, 19.426], [-5.045, 1.205, 21.515], [-6.482, -1.286, 21.515], [-7.92, -3.776, 21.515], [-9.358, -6.267, 21.515], [-10.796, -8.757, 21.515], [-7.441, 2.589, 21.515], [-8.879, 0.098, 21.515], [-5.524, -5.16, 21.515], [-6.962, -7.65, 21.515], [-8.4, -10.141, 21.515], [-3.127, 1.758, 23.553], [-4.565, -0.732, 23.553], [-6.003, -3.223, 23.553], [-7.441, -5.713, 23.553], [-8.879, -8.204, 23.553], [-5.524, 3.142, 23.553], [-6.962, 0.652, 23.553], [-8.4, -1.839, 23.553], [-9.838, -4.33, 23.553], [-11.276, -6.82, 23.553]]}, "work_of_adhesion_is_capped": "The calculated work to part is larger than the metal's own work of cohesion, so the work of adhesion is the latter. The work to part is the interface's, and a margin of under about 0.1 J/m² doesn't settle which would break first.", "run_times": ["search of a film's placings with PET-MAD (112 atoms): 62 s on 16 vCPUs (AMD EPYC).", "r²SCAN+rVV10 relaxation of a slab, 5 runs (40 to 112 atoms): 42 to 269 s each on 16 vCPUs (AMD EPYC)."]}